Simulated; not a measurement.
{"formula": "Sc2(SeO3)3", "space_group": "P6_3/m", "property": "elastic stiffness", "method": {"name": "r²SCAN, from the stresses under strains of about 1% with the atoms relaxed, at 0 K", "program": "dft", "known_error": "In our tests of r²SCAN on semiconductors and insulators without moments, the bulk modulus was typically 6% from the measured one (167 crystals), and the shear modulus 4%, mostly too high (57)."}, "notes": ["The constants are the independent ones, in Voigt's notation, with x along a and y in the plane of a and b.", "The first three moduli are a polycrystal's, as Hill's means of Reuss's and Voigt's bounds, and they give the sound speeds and the Debye temperature. The hydrostatic bulk modulus is a single crystal's, in the limit of zero pressure. The minimum conductivity is Cahill's estimate of what vibrations alone would carry in the same solid fully disordered, at high temperature, and isn't the crystal's.", "An elastically stable crystal can still have unstable vibrations.", "The remaining notes are on the crystal's structure and ground state.", "The gap in r²SCAN is typically 20 to 30% too narrow, by our tests."], "caution": "Some of these results are doubtful; see the notes after them.", "values": {"bulk_modulus_GPa": 20.4, "shear_modulus_GPa": 12.6, "young_modulus_GPa": 31.4, "poisson_ratio": 0.24, "elastically_stable": true, "elastic_constants_GPa": {"C11": 26.6, "C12": 13.3, "C13": 7.8, "C33": 90.3, "C44": 14.5}, "density_g_per_cm3": 3.51, "hydrostatic_bulk_modulus_GPa": 18.4, "bulk_modulus_bounds_GPa": [18.4, 22.4], "shear_modulus_bounds_GPa": [10.5, 14.8], "universal_anisotropy_index": 2.3, "bulk_over_shear_modulus": 1.61, "young_moduli_along_x_y_z_GPa": [19.8, 19.8, 87.3], "linear_compressibilities_along_x_y_z_per_TPa": [23.7, 23.7, 6.98], "longitudinal_sound_speed_km_per_s": 3.26, "transverse_sound_speed_km_per_s": 1.9, "mean_sound_speed_km_per_s": 2.1, "debye_temperature_K": 249, "minimum_lattice_thermal_conductivity_W_per_m_K": 0.62}, "structure": {"cell": {"a": 8.187, "c": 7.671}, "sites": [["Sc", "4f", "1/3", "2/3", 0.0449], ["Se", "6h", 0.3018, 0.0319, 0.25], ["O", "6h", 0.1275, 0.509, 0.25], ["O", "12i", 0.1678, 0.7489, 0.5783]], "relaxed_in": "r²SCAN", "starting_structure": "a measured one from the Crystallography Open Database"}, "ground_state": {"method": "r²SCAN", "program": "dft", "energy_above_hull_meV_per_atom": 0, "magnetic_order": "none"}, "notes_on_the_results": {"notes": ["The crystal is so anisotropic that its polycrystal's shear modulus, and what follows from that, is only a rough guide."]}, "run_times": {"this_property": ["r²SCAN relaxation in a fixed cell for the elastic constants, 5 runs (28 atoms, 4×4×4 k-mesh): from 10 s (1 step) to 56 s (6 steps) on 16 vCPUs (AMD EPYC), summing to 2.6 min."]}}